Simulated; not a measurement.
{"formula": "Tl2ZnBr4", "space_group": "P2_1/m", "property": "effective masses", "method": {"name": "r²SCAN+rVV10 without spin–orbit coupling or phonons, as the bare bands' conductivity masses, averaged over each edge's carriers at 300 K", "program": "The DFT code and BoltzTraP2 26.3.1", "known_error": "Without spin–orbit coupling, masses in compounds of Tl, Pb, Bi, Po or At can be far off, and in our tests on two lead chalcogenides were about four times the measured ones or more."}, "notes": ["A carrier's mass is the harmonic mean over directions.", "The distance to the next band is the least at one k-point, among the states within 0.1 eV of the edge.", "Spin–orbit coupling on its heavy atoms can change the masses markedly.", "Coordinates of k are in the reciprocal axes of the conventional cell.", "The remaining notes are on the crystal's structure and ground state.", "Without spin–orbit coupling, the gap in r²SCAN+rVV10 of a halide of Tl or Pb is typically about 10% too narrow.", "With spin–orbit coupling a gap in r²SCAN+rVV10 is usually too narrow, so it needn't be nearer the real one than the gap without."], "structure": {"cell": {"a": 6.902, "b": 7.271, "c": 9.389, "beta": 109.89}, "sites": [["Tl", "2e", 0.1953, 0.25, 0.0359], ["Tl", "2e", 0.2916, 0.25, 0.5858], ["Zn", "2e", 0.799, 0.25, 0.2169], ["Br", "2e", 0.5706, 0.25, 0.3583], ["Br", "2e", 0.6269, 0.25, 0.9463], ["Br", "4f", -0.0295, 0.0082, 0.7146]], "relaxed_in": "r²SCAN+rVV10", "starting_structure": "a calculated one from the Open Quantum Materials Database"}, "values": {"electron_mass_mₑ": 0.54, "electron_masses_by_direction_mₑ": {"along b": 0.45, "at 16° from c": 0.47, "at 16° from the normal to the bc plane": 0.85}, "electron_density_of_states_mass_mₑ": 0.88, "effective_density_of_conduction_states_at_300_K_per_cm3": 2.1e+19, "conduction_bottom_at": "near k = (0.49, 0.33, 0)", "distance_to_the_next_conduction_band_eV": 0.16, "hole_mass_mₑ": 1.2, "hole_masses_by_direction_mₑ": {"at 2° from [101]": 0.5, "along b": 3.3, "at 20° from [10−1]": 4.2}, "hole_density_of_states_mass_mₑ": 3.5, "effective_density_of_valence_states_at_300_K_per_cm3": 1.7e+20, "valence_top_at": "near k = (0.4, 0, 0.17)", "distance_to_the_next_valence_band_eV": 0.04}, "ground_state": {"method": "r²SCAN+rVV10", "program": "dft", "energy_above_hull_meV_per_atom": 0, "magnetic_order": "none"}, "run_times": {"this_property": ["r²SCAN+rVV10 single point with band energies, 6 runs (14 atoms, 24 k-points): from 10 s (bands at 42 k-points) to 33 s (bands at 320 k-points) on 16 vCPUs (Intel Xeon), summing to 2.5 min.", "r²SCAN+rVV10 single point with band energies (14 atoms, 24 k-points, bands at 2 k-points): 24 s on 4 vCPUs (Intel Xeon).", "BoltzTraP2, band interpolation and Boltzmann transport (14 atoms, 7 bands, 796 irreducible k-points): 22 s on 4 vCPUs (AMD EPYC).", "Together these used 42 vCPU-minutes."]}}